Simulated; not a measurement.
{"formula": "PaO2F", "space_group": "P3m1", "property": "electric field gradients and quadrupole couplings", "method": {"name": "r²SCAN", "program": "dft", "known_error": "In our tests on 74 crystals, 83 quadrupole couplings of various elements lay typically 10% from the measured ones, and within 25% four times in five, though small ones can be far off."}, "notes": ["The gradients are for atoms at rest. Vzz is the tensor's principal value of largest size. A coupling is the size of eQVzz/h, for the isotope's tabulated quadrupole moment Q (Stone, IAEA, INDC(NDS)-0833, 2021). A site's number counts its element's sites in the structure's order. The gradients are calculated with harder PAW data than usual, which can change the gradients at elements other than Pa by about a tenth.", "Spin–orbit coupling is left out, which can move the gradients at and beside Pa. In our tests it moved some heavy elements' by next to nothing, and Bi's in Bi₂Se₃ by over half.", "The remaining notes are on the crystal's structure and ground state.", "Few compounds of Pa have been made, so a missing competing phase is likelier than usual.", "Where empty 5f levels set the gap, that in r²SCAN can be far narrower than a hybrid functional's, and we haven't tested it against measurement.", "With spin–orbit coupling a gap in r²SCAN is usually too narrow, so it needn't be nearer the real one than the gap without."], "structure": {"cell": {"a": 3.981, "c": 4.171}, "sites": [["Pa", "1a", 0, 0, 0], ["O", "1a", 0, 0, 0.4972], ["O", "1b", "1/3", "2/3", 0.0662], ["F", "1c", "2/3", "1/3", 0.853]], "relaxed_in": "r²SCAN", "starting_structure": "a calculated one from the Alexandria database"}, "values": {"sites": {"Pa": {"Vzz_1e21_V_per_m2": -17.9, "asymmetry": 0.0, "Vzz_axis": "along c (towards a neighbouring O)"}, "O1": {"Vzz_1e21_V_per_m2": 2.34, "asymmetry": 0.0, "isotope": "17O", "quadrupole_coupling_size_MHz": 1.45, "highest_NQR_line_MHz": 0.434}, "O2": {"Vzz_1e21_V_per_m2": -1.61, "asymmetry": 0.0, "isotope": "17O", "quadrupole_coupling_size_MHz": 0.996, "highest_NQR_line_MHz": 0.299}, "F": {"Vzz_1e21_V_per_m2": -2.32, "asymmetry": 0.0}}}, "ground_state": {"method": "r²SCAN", "program": "dft", "energy_above_hull_meV_per_atom": 58, "magnetic_order": "none"}, "notes_on_the_results": {"notes": ["The remaining notes are on the crystal's structure and ground state.", "Another structure of this formula, one from our own calculations in space group P2_1/m, lies 58 meV per atom below the crystal."]}, "run_times": {"this_property": ["r²SCAN single point with electric field gradients (4 atoms, 900 k-points, 800 eV cutoff): 40 s on 4 vCPUs (Intel Xeon)."]}}